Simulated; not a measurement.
{"formula": "Mg6Pt2In", "space_group": "Immm", "property": "relaxed structure and formation energy", "method": {"name": "r²SCAN", "program": "our DFT code", "known_error": "On alloys and other crystals with few anions or none in our tests, it missed measured formation enthalpies by 0.05 eV per atom and volumes by 1.5% on average. Its competing phases and elements may have used any of our builds. Put on one zero, their energies agreed within 0.13 meV per atom in nine of ten, but about one magnetic run in fifty ended in another state."}, "notes": ["A learned potential took the relaxation's first steps, and DFT finished it. No distortion of lower symmetry was looked for, except any that an order of spins or orbitals brings, so the crystal may be unstable against one.", "The values with spin–orbit coupling rest on a further run, with no atom moved. All the others leave it out. In our tests on six compounds, our DFT code and VASP differed by 0.01 eV per atom on average in the coupling's effect on the formation energy.", "The hull is built from a list of measured and predicted phases of these elements, in the same method. Most of those were relaxed by a learned potential and then loosely by DFT, which in a few left the potential's cell as it was.", "In our tests the cohesive energies of 22 transition metals missed by 0.4 eV per atom on average, and a compound carries its elements' errors in proportion.", "The states at the Fermi level are averaged over about 0.1 eV.", "A label such as Mg1 counts that element's sites, in the structure's order.", "The formation energy is relative to hcp Mg, fcc Pt and tetragonal In.", "Our list of phases has no other structure of this formula, so none was compared."], "values": {"formation_energy_eV_per_atom": -0.509, "energy_above_hull_meV_per_atom": 61, "cohesive_energy_eV_per_atom": 3.18, "band_gap_eV": 0.0, "states_at_fermi_level_per_eV_per_atom": 0.4, "unenhanced_sommerfeld_coefficient_mJ_per_K2_per_mol_of_atoms": 0.93, "density_g_per_cm3": 5.89, "volume_Å3_per_atom": 20.38, "magnetic_order": "none", "formation_energy_with_spin_orbit_eV_per_atom": -0.494, "band_gap_with_spin_orbit_eV": 0.0, "states_at_fermi_level_with_spin_orbit_per_eV_per_atom": 0.41, "dimensions_of_bonding": 3, "is_polar": false, "nearest_neighbours_Å": {"Mg–Pt": 2.62, "Pt–In": 2.69, "Mg–In": 3.04}, "neighbours": {"Mg1": "3 Pt (1 at 2.62 and 2 at 2.74 Å), 8 Mg at 3.09 to 3.35 Å and 1 In at 3.13 Å", "Mg2": "2 Pt at 2.67 and 2.72 Å (94° apart), 2 In at 3.05 and 3.08 Å and 6 Mg (2 at 3.09, 2 at 3.20 and 2 at 3.35 Å)", "Mg3": "3 Pt (2 at 2.73 and 1 at 2.81 Å), 2 In at 3.04 and 3.15 Å and 5 Mg (1 at 3.18, 2 at 3.20 and 2 at 3.21 Å)", "Pt1": "8 Mg (2 at 2.67, 4 at 2.74 and 2 at 2.81 Å), 1 In at 2.69 Å and 1 Pt at 3.05 Å", "Pt2": "8 Mg (2 at 2.62, 2 at 2.72 and 4 at 2.73 Å) and 1 Pt at 2.78 Å", "In1": "2 Pt at 2.69 Å (180° apart) and 8 Mg (4 at 3.04 and 4 at 3.05 Å)", "In2": "12 Mg (4 at 3.08, 4 at 3.13 and 4 at 3.15 Å) [icosahedron]"}, "lowest_mixture_of_other_formulas": [{"formula": "Mg3Pt", "space_group": "P6_3cm", "share_of_atoms": 0.533, "formation_energy_eV_per_atom": -0.62, "structure_is_from": "the Materials Project"}, {"formula": "Mg2PtIn", "space_group": "P3m1", "share_of_atoms": 0.267, "formation_energy_eV_per_atom": -0.631, "structure_is_from": "our own calculations"}, {"formula": "Mg6PtIn2", "space_group": "P-62m", "share_of_atoms": 0.2, "formation_energy_eV_per_atom": -0.354, "structure_is_from": "Alexandria"}], "energy_above_that_mixture_meV_per_atom": 61}, "structure": {"cell": {"a": 8.426, "b": 8.645, "c": 10.073}, "sites": [["Mg", "8l", 0, 0.1879, 0.1576], ["Mg", "8m", 0.2924, 0, 0.248], ["Mg", "8n", 0.3114, 0.2993, 0], ["Pt", "4e", 0.1812, 0, 0], ["Pt", "4i", 0, 0, 0.3621], ["In", "2b", 0, 0.5, 0.5], ["In", "2d", 0.5, 0, 0.5]], "relaxed_in": "r²SCAN", "before_relaxation": {"source": "a calculated one from the Alexandria database", "space_group": "Immm", "cell": {"a": 8.429, "b": 8.714, "c": 10.206}, "sites": [["Mg", "8l", 0, 0.1888, 0.158], ["Mg", "8m", 0.2937, 0, 0.2474], ["Mg", "8n", 0.3112, 0.2984, 0], ["Pt", "4e", 0.18, 0, 0], ["Pt", "4i", 0, 0, 0.3621], ["In", "2b", 0, 0.5, 0.5], ["In", "2d", 0.5, 0, 0.5]]}}, "notes_on_the_results": {"notes": ["No moments survive from a start with parallel spins."]}, "run_times": {"relaxation_and_ground_state": ["The learned potential PET-MAD, first guess at the structure, which DFT may not use (18 atoms): 12 s on 4 vCPUs (Intel Xeon).", "Our DFT code, r²SCAN single point, 2 runs (18 atoms): 20 s (96 k-points, light settings) and 41 s (3×3×3 k-mesh, spin-polarised) on 4 vCPUs (Intel Xeon).", "Our DFT code, r²SCAN single point, 2 runs (18 atoms): 20 s (96 k-points, spin-polarised, light settings) and 25 s (256 k-points) on 16 vCPUs (Intel Xeon).", "Our DFT code, r²SCAN relaxation, 2 runs (18 atoms, 6 steps): 21 s (256 k-points) and 24 s (108 k-points) on 16 vCPUs.", "Our DFT code, r²SCAN single point with band energies (18 atoms, 5×5×5 k-mesh, bands at 102 k-points): 25 s on 16 vCPUs (Intel Xeon).", "Our DFT code, r²SCAN single point with density of states (18 atoms, 4×4×4 k-mesh, 8×8×8 k-mesh for the density of states): 9 s on 16 vCPUs (AMD EPYC).", "Our DFT code, r²SCAN+SOC single point with density of states (18 atoms, 4×4×4 k-mesh, 8×8×8 k-mesh for the density of states): 28 s on 16 vCPUs (AMD EPYC).", "Together these used 45 vCPU-minutes."]}}